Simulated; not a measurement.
{"title": "The residual resistivity of amorphous Ru35Si65", "composition, at.%": {"Ru": 35.0, "Si": 65.0}, "series": ["The residual resistivity of amorphous Ru–Si"], "method": "The Kubo–Greenwood formula, summed by our own script on the levels and velocities of plane-wave PAW DFT in VASP 6.6.1, in r²SCAN, PBEsol and LDA, all on structures that PBEsol relaxed at 400 eV on 2×2×2 k-points. Each method has one self-consistent run on each cell, on 8 other inequivalent k-points, at 400 eV, with a Gaussian smearing of 0.1 eV and the PBE PAW datasets Si and Ru. The runs have no spin, and no moments were tried. A periodic cell conducts perfectly by itself, so each one's conductivity, as a mean over directions, was summed with an added scattering rate η of 0.1 to 0.5 eV (a Lorentzian's half width), and fitted to 1/(ρ + aη) + cη. The result is the cells' mean ρ, and the extrapolation is our own. The atoms are at rest, so it leaves out phonons, as well as grain boundaries, surfaces, spin–orbit coupling and localisation beyond the cell.", "structures found by": "Three glasses of 140 atoms in a cube were quenched on the learned potential PET-MAD-XS, which has no spin, with every mass set to 40 u. Each random packing was held at 4200 K for 4 ps, cooled to 1260 K at a fixed volume, in 20 ps, and then further at zero pressure. The learned potential PET-MAD relaxed its atoms, and PBEsol then relaxed those and its volume. That is a far faster quench than any real one, and a deposited film may be less dense, differently ordered, partly crystalline or of several phases.", "our tests": "We haven't tested the size of the glass's cell, or the speed of its quench.", "lab check": "This method missed its lab check on glasses. r²SCAN (or PBEsol, for one with moments) was off by a factor of 1.5 on average, where our limit for passing is 1.35, against the measured resistivities of 14 amorphous alloys of transition metals with Si, Al or N. It was too low for 12 of them, and sevenfold too low for the richest in Si. It also put two of Ti with Si in the wrong order, among three pairs that differ only in composition. All were of two elements, only one had N, and none had Cu, Ru, Rh, Ir, B, C, O or two transition metals.", "doubts": ["In our lab check, glasses with 65% of Si or more came out too low, by up to sevenfold.", "Some of these results are doubtful; see the notes after them."], "results": {"r²SCAN": {"the residual resistivity, in µΩ·cm": 673, "the same from each cell alone, µΩ·cm": [647, 684, 689], "the same from η of 0.2 to 0.6 eV, µΩ·cm": 646, "states at the Fermi level, per eV and atom": 0.23}, "PBEsol": {"the residual resistivity, in µΩ·cm": 615, "the same from each cell alone, µΩ·cm": [589, 621, 635], "the same from η of 0.2 to 0.6 eV, µΩ·cm": 583, "states at the Fermi level, per eV and atom": 0.26}, "LDA": {"the residual resistivity, in µΩ·cm": 608, "the same from each cell alone, µΩ·cm": [580, 614, 631], "the same from η of 0.2 to 0.6 eV, µΩ·cm": 576, "states at the Fermi level, per eV and atom": 0.26}}, "the methods' range, as % of their mean": 10, "each element's rough share of the states at the Fermi level within the atoms' spheres, in r²SCAN, %": {"Ru": 80, "Si": 20}, "the relaxed cells, in PBEsol": {"density, g/cm³": 6.32, "shortest and typical distance from an atom of the first element to the nearest of the second, Å": {"Ru–Ru": [2.74, 2.89], "Ru–Si": [2.22, 2.36], "Si–Si": [2.25, 2.46]}}, "the first cell": {"vectors, Å": [[12.522, 0.0, 0.0], [0.0, 12.522, 0.0], [0.0, 0.0, 12.522]], "atoms, Å": [["Si", 8.12, 6.52, 5.21], ["Si", 1.12, 11.04, 7.58], ["Si", 9.72, 4.53, 5.69], ["Si", 2.14, 9.31, 11.05], ["Si", 0.66, 9.88, 0.46], ["Si", 11.11, 4.27, 12.08], ["Si", 4.52, 5.72, 3.12], ["Si", 4.39, 8.27, 8.46], ["Si", 6.11, 11.86, 9.52], ["Si", 11.13, 2.49, 6.4], ["Si", 8.41, 6.53, 11.21], ["Si", 11.99, 0.08, 1.89], ["Si", 11.95, 9.59, 2.86], ["Si", 5.45, 2.81, 7.97], ["Si", 6.84, 2.4, 12.19], ["Si", 9.07, 3.29, 9.66], ["Si", 10.04, 12.21, 4.92], ["Si", 12.21, 1.17, 4.32], ["Si", 4.82, 9.17, 10.7], ["Si", 2.38, 10.28, 2.78], ["Si", 0.35, 1.59, 8.42], ["Si", 12.13, 6.41, 1.75], ["Si", 4.27, 8.08, 1.76], ["Si", 5.62, 1.4, 5.58], ["Si", 3.49, 10.51, 8.61], ["Si", 2.6, 10.22, 5.49], ["Si", 3.24, 6.18, 0.7], ["Si", 2.01, 4.61, 6.53], ["Si", 11.27, 3.15, 2.31], ["Si", 8.82, 2.99, 4.19], ["Si", 0.73, 3.31, 4.71], ["Si", 10.67, 6.91, 5.9], ["Si", 5.69, 10.66, 0.67], ["Si", 6.01, 10.02, 3.03], ["Si", 0.14, 5.31, 10.24], ["Si", 9.6, 12.05, 9.65], ["Si", 1.48, 4.46, 0.16], ["Si", 8.72, 6.72, 8.25], ["Si", 5.36, 6.07, 9.62], ["Si", 7.69, 1.35, 2.62], ["Si", 6.7, 8.86, 7.71], ["Si", 4.48, 12.16, 7.17], ["Si", 6.3, 5.04, 11.65], ["Si", 12.48, 9.37, 8.93], ["Si", 0.06, 8.49, 6.31], ["Si", 9.4, 8.84, 9.3], ["Si", 9.42, 11.57, 2.5], ["Si", 9.88, 2.08, 0.54], ["Si", 9.08, 0.12, 7.22], ["Si", 3.92, 2.92, 12.2], ["Si", 6.83, 8.9, 5.24], ["Si", 11.34, 1.27, 10.91], ["Si", 1.03, 6.85, 12.33], ["Si", 6.82, 11.12, 6.35], ["Si", 6.91, 1.59, 9.84], ["Si", 9.83, 8.36, 1.5], ["Si", 8.46, 2.46, 6.9], ["Si", 1.52, 6.23, 3.42], ["Si", 3.25, 4.41, 9.91], ["Si", 4.19, 7.13, 5.99], ["Si", 3.12, 6.7, 10.72], ["Si", 7.37, 4.67, 7.0], ["Si", 1.72, 2.01, 1.65], ["Si", 1.3, 2.96, 10.8], ["Si", 7.31, 7.77, 2.55], ["Si", 1.56, 11.53, 10.59], ["Si", 3.17, 2.19, 5.45], ["Si", 11.15, 7.55, 10.83], ["Si", 9.47, 8.68, 4.18], ["Si", 7.59, 10.39, 10.78], ["Si", 2.86, 8.25, 4.08], ["Si", 11.54, 5.21, 3.95], ["Si", 7.11, 8.21, 0.09], ["Si", 9.47, 4.56, 1.65], ["Si", 2.93, 2.35, 7.84], ["Si", 0.79, 6.4, 7.88], ["Si", 4.1, 1.33, 10.09], ["Si", 7.55, 4.87, 3.26], ["Si", 6.1, 12.32, 3.8], ["Si", 0.53, 11.2, 4.78], ["Si", 4.57, 4.72, 6.8], ["Si", 5.85, 4.24, 1.49], ["Si", 2.14, 11.9, 0.87], ["Si", 3.6, 1.47, 3.05], ["Si", 4.47, 0.34, 0.29], ["Si", 11.31, 3.92, 8.55], ["Si", 5.34, 3.26, 4.09], ["Si", 1.79, 0.53, 6.35], ["Si", 9.05, 11.76, 12.37], ["Si", 11.13, 10.5, 11.13], ["Si", 10.48, 10.47, 7.48], ["Ru", 4.25, 11.68, 2.38], ["Ru", 1.62, 8.15, 1.88], ["Ru", 9.44, 6.59, 3.09], ["Ru", 7.44, 5.94, 0.99], ["Ru", 7.9, 9.99, 1.42], ["Ru", 2.08, 8.92, 7.57], ["Ru", 7.52, 5.13, 9.43], ["Ru", 3.54, 9.75, 0.37], ["Ru", 3.26, 6.23, 8.22], ["Ru", 3.07, 4.32, 4.49], ["Ru", 4.76, 9.64, 6.51], ["Ru", 12.02, 7.55, 4.04], ["Ru", 1.59, 0.02, 3.13], ["Ru", 6.65, 0.68, 7.59], ["Ru", 5.34, 3.35, 10.32], ["Ru", 6.69, 12.32, 11.88], ["Ru", 3.75, 12.44, 4.96], ["Ru", 8.92, 1.28, 11.07], ["Ru", 1.79, 6.78, 5.71], ["Ru", 7.07, 8.17, 9.98], ["Ru", 11.07, 10.05, 5.21], ["Ru", 4.1, 11.48, 10.7], ["Ru", 8.06, 10.67, 4.27], ["Ru", 5.94, 5.39, 5.07], ["Ru", 5.24, 7.9, 3.92], ["Ru", 5.62, 1.91, 1.78], ["Ru", 2.44, 0.21, 8.75], ["Ru", 8.11, 10.65, 8.39], ["Ru", 10.79, 10.44, 1.02], ["Ru", 9.35, 9.01, 11.65], ["Ru", 3.45, 3.98, 1.7], ["Ru", 5.08, 7.19, 12.01], ["Ru", 8.69, 4.0, 11.97], ["Ru", 0.81, 4.2, 2.49], ["Ru", 1.26, 3.9, 8.6], ["Ru", 2.38, 1.06, 11.73], ["Ru", 10.03, 1.26, 2.99], ["Ru", 12.43, 2.43, 0.16], ["Ru", 10.19, 6.38, 0.26], ["Ru", 12.03, 11.7, 9.26], ["Ru", 11.08, 7.45, 8.24], ["Ru", 12.51, 12.12, 12.15], ["Ru", 11.84, 0.05, 6.57], ["Ru", 10.45, 1.6, 8.61], ["Ru", 7.98, 0.92, 5.07], ["Ru", 12.03, 4.79, 6.42], ["Ru", 0.93, 7.56, 10.03], ["Ru", 8.83, 8.47, 6.54], ["Ru", 10.3, 5.33, 10.14]]}, "notes_on_the_results": {"doubts": ["Above about 300 µΩ·cm, localisation and the functionals' too small gaps matter, so the true value may be far higher."]}, "run_times": ["melting and quenching, on the learned potential PET-MAD-XS, 3 runs (140 atoms): 1,385 to 1,399 s each on 4 vCPUs (AMD EPYC).", "relaxations with the learned potential PET-MAD, and not DFT, 3 runs (140 atoms): 29 to 37 s each on 4 vCPUs (Intel Xeon).", "PBEsol relaxation, in VASP, 4 runs (140 atoms): 274 to 1,277 s each on 32 vCPUs (AMD EPYC, Intel Xeon).", "r²SCAN single point with optical matrix elements, in VASP, 3 runs (140 atoms): 521 to 766 s each on 32 vCPUs (AMD EPYC, Intel Xeon).", "PBEsol single point with optical matrix elements, in VASP, 3 runs (140 atoms): 606 to 1,085 s each on 32 vCPUs (AMD EPYC).", "LDA single point with optical matrix elements, in VASP, 3 runs (140 atoms): 491 to 849 s each on 32 vCPUs (AMD EPYC)."]}